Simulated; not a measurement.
{"formula": "MgNi2", "space_group": "P6_3/mmc", "property": "plasma frequency and Fermi velocity", "method": {"name": "r²SCAN", "program": "The DFT code and BoltzTraP2 26.3.1", "known_error": "In our tests on 28 metals, its plasma frequencies missed the measured ones by 13% in the median and were mostly too high, most of all in the magnets Fe and FeSn, at 1.7 and 2.6 times the measured."}, "notes": ["BoltzTraP2 interpolated the bands from 13872 irreducible k-points. The sums over the Fermi surface are at 300 K, without spin–orbit coupling. The plasma frequency is Drude's, unscreened. All electrons are taken to have one mean free path λ, which isn't calculated. Correlations that make electrons heavier are left out.", "These are the figures of the magnetic order that is given, and can change much with that order."], "caution": "The crystal's structure or ground state is in some doubt; see the notes after the results.", "values": {"plasma_frequency_eV": 3.43, "rms_fermi_velocity_1e5_m_per_s": 2.71, "resistivity_times_mean_free_path_1e-16_ohm_m2": 13.5, "lowest_plasma_frequency_eV": 2.28, "highest_plasma_frequency_eV": 3.87, "resistivity_times_mean_free_path_along_best_axis_1e-16_ohm_m2": 11.1, "resistivity_times_mean_free_path_along_worst_axis_1e-16_ohm_m2": 23.7, "spin_polarisation_of_current_percent": 11}, "structure": {"cell": {"a": 4.758, "c": 15.648}, "sites": [["Mg", "4e", 0, 0, 0.093], ["Mg", "4f", "1/3", "2/3", 0.1558], ["Ni", "4f", "1/3", "2/3", 0.6254], ["Ni", "6g", 0.5, 0, 0], ["Ni", "6h", 0.8358, 0.6716, 0.25]], "relaxed_in": "r²SCAN", "starting_structure": "a measured one from the Crystallography Open Database"}, "ground_state": {"method": "r²SCAN", "program": "dft", "energy_above_hull_meV_per_atom": 0, "magnetic_order": "ferromagnetic", "kind_of_order_is_decided_in_this_method": false}, "notes_on_the_results": {"notes": ["The plasma frequency is 3.87 eV in the ab plane and 2.28 along c, with a root mean square of 3.43.", "The resistivity times λ is 11.1 × 10⁻¹⁶ Ω m² in the ab plane and 23.7 along c, with a harmonic mean of 13.5.", "The mean plasma frequency is 2.55 eV for the majority spin and 2.29 eV for the minority spin, which add in squares. In these sums the two spins have 0.21 and 0.57 states per eV and atom, with root-mean-square velocities of 3.85 and 2.13 × 10⁵ m/s. With one relaxation time, the current's spin polarisation is 11%, in favour of the majority spin.", "The remaining notes are on the crystal's structure and ground state.", "The magnetic order is undecided, since the lowest states are too close to rank with confidence. DFT often gives a metal weak moments that the real one lacks, so this one's may not be real."]}, "run_times": {"this_property": ["r²SCAN single point with band energies, 122 runs (24 atoms, 484 k-points, spin-polarised): from 48 s (bands at 28 k-points) to 2.5 min (bands at 239 k-points) on 16 vCPUs (AMD EPYC), summing to 2.9 h.", "BoltzTraP2, band interpolation and Boltzmann transport, 6 runs (24 atoms): from 8 s (38 bands, 375 irreducible k-points) to 65 s (38 bands, 2,439 irreducible k-points) on 4 vCPUs, summing to 2.1 min.", "BoltzTraP2, band interpolation and Boltzmann transport, 2 runs (24 atoms, 38 bands): 6.3 min (6,929 irreducible k-points) and 20 min (13,872 irreducible k-points) on 32 vCPUs (Intel Xeon).", "Together these used 60 vCPU-hours."]}}